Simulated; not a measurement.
{"formula": "Rb4SeS", "space_group": "P4/mmm", "property": "effective masses", "method": {"name": "r²SCAN+rVV10 without spin–orbit coupling or phonons, as the bare bands' conductivity masses, averaged over each edge's carriers at 300 K", "program": "The DFT code and BoltzTraP2 26.3.1", "known_error": "We have no test on bands as narrow as its holes', whose masses depend strongly on the functional, and whose real carriers often hop as small polarons, while in our tests the electrons' masses of 12 semiconductors were 8% off HSE06's."}, "notes": ["A carrier's mass is the harmonic mean over directions.", "The distance to the next band is the least at one k-point, among the states within 0.1 eV of the edge.", "The remaining notes are on the crystal's structure and ground state.", "The gap in r²SCAN+rVV10 is typically 20 to 30% too narrow, by our tests."], "caution": "Some of these results are doubtful; see the notes after them.", "structure": {"cell": {"a": 5.541, "c": 7.855}, "sites": [["Rb", "4i", 0, 0.5, 0.2573], ["Se", "1a", 0, 0, 0], ["S", "1d", 0.5, 0.5, 0.5]], "relaxed_in": "r²SCAN+rVV10", "starting_structure": "a calculated one from the Open Quantum Materials Database"}, "values": {"electron_mass_mₑ": 0.35, "electron_masses_by_direction_mₑ": {"in the ab plane": 0.35, "along c": 0.34}, "electron_density_of_states_mass_mₑ": 0.34, "effective_density_of_conduction_states_at_300_K_per_cm3": 5e+18, "conduction_bottom_at": "Γ", "distance_to_the_next_conduction_band_eV": 0.93, "hole_mass_mₑ": 5.1, "hole_masses_by_direction_mₑ": {"in the ab plane": 5.1, "along c": 5.0}, "hole_density_of_states_mass_mₑ": 13, "effective_density_of_valence_states_at_300_K_per_cm3": 1.1e+21, "valence_top_at": "M", "distance_to_the_next_valence_band_eV": 0.0}, "ground_state": {"method": "r²SCAN+rVV10", "program": "dft", "energy_above_hull_meV_per_atom": 4, "magnetic_order": "none"}, "notes_on_the_results": {"notes": ["HSE06 puts the valence top at Γ, so the holes' masses may differ from these.", "With spin–orbit coupling the valence top is at Γ, so the holes' masses may differ from these."]}, "run_times": {"this_property": ["r²SCAN+rVV10 single point with band energies, 2 runs (6 atoms, 36 k-points): 6 s (bands at 32 k-points) and 11 s (bands at 39 k-points) on 4 vCPUs (Intel Xeon).", "r²SCAN+rVV10 single point with band energies, 4 runs (6 atoms, 36 k-points): from 7 s (bands at 173 k-points) to 12 s (bands at 150 k-points) on 16 vCPUs (Intel Xeon), summing to 39 s.", "BoltzTraP2, band interpolation and Boltzmann transport (6 atoms, 7 bands, 362 irreducible k-points): 10 s on 4 vCPUs (Intel Xeon).", "Together these used 12 vCPU-minutes."]}}